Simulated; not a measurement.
{"formula": "ScZr5N6", "space_group": "C2/m", "property": "Bader charges", "method": {"name": "r²SCAN, with Bader's analysis of the density", "program": "our DFT code", "known_error": "In our tests on over 100 crystals, our DFT code's and VASP's mean charges of an element differed by 0.01 e in the median, and by about 0.3 e at most, in perchlorates, where our DFT code's match a calculation with all the electrons."}, "notes": ["A Bader charge is not an oxidation state: in a salt it's usually smaller, and in an alloy it also counts how the atoms share the space.", "Our own script averages the atoms' charges, and gives any maximum of the density on a bond between two like atoms of a non-metal or metalloid to those atoms.", "Electrons between the atoms, as in an electride, count as an atom's unless the density has a maximum there."], "structure": {"cell": {"a": 5.598, "b": 9.694, "c": 5.598, "beta": 109.49}, "sites": [["Sc", "2a", 0, 0, 0], ["Zr", "2d", 0, 0.5, 0.5], ["Zr", "4g", 0, 0.3335, 0], ["Zr", "4h", 0, 0.1645, 0.5], ["N", "4i", 0.2472, 0, 0.754], ["N", "8j", 0.2478, 0.1652, 0.2492]], "relaxed_in": "r²SCAN", "starting_structure": "a calculated one from the Alexandria database"}, "values": {"mean_charges_e": {"Sc": 1.79, "Zr": 2.0, "N": -1.97}, "mean_basin_volumes_Å3": {"Sc": 8.8, "Zr": 11.5, "N": 12.9}}, "ground_state": {"method": "r²SCAN", "program": "our DFT code", "energy_above_hull_meV_per_atom": 7, "magnetic_order": "none"}, "run_times": {"this_property": ["Our DFT code, r²SCAN single point with Bader charges (12 atoms, 600 k-points): 12 s on 16 vCPUs (AMD EPYC)."]}}